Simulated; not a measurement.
{"material": "amorphous Ta₂O₅", "defect": "Re in place of Ta", "method": "These results are calculated by density functional theory, in the hybrid HSE06 unless a key names another functional. The film is modelled by 6 periodic cells, with no surface, which were chosen from 8 for a low energy and a wide gap. First the learned potential PET-MAD-S 1.6 quenched them from the melt at about 70 K/ps, with springs to keep hot anions from pairing. r²SCAN then aged each by keeping whichever of over 100 local disturbances lowered it, and r²SCAN+rVV10 relaxed it to zero stress. Plain r²SCAN then relaxed its atoms once more. Each site is a random Ta atom of a cell. The film only relaxes about the defect, and isn't melted or annealed with it, so an impurity that was there during growth may be bonded otherwise. Our plane-wave PAW DFT code relaxed each charge at fixed volume and spin, first in r²SCAN (500 eV) from distorted starts and from the neighbouring charges' structures, and then in HSE06 (450 eV) from the best of those, at Γ. Spin–orbit coupling and zero-point motion are left out. Charged cells have Kumagai and Oba's correction, and vertical levels that of Gake et al., both in our own code, with the film's dielectric constants from perturbation theory in r²SCAN, at Γ in one to three of its cells.", "known_error": "In our tests, mostly on vacancies, H and main-group guests in oxides and nitrides, a site's thermodynamic level in HSE06 moved by 0.05 eV in VASP at the same structures (root mean square), by 0.2 in a cell four times as large, and by 0.2 with 60% more starts, which moved a mean of six sites by 0.1. Most hardly moved, and a few by 1 eV or more. Those starts moved HSE06's vertical levels by 0.4 eV, and formation energies in both HSE06 and r²SCAN by 0.2, apart from two sites in Si₃N₄. Where we compared them, HSE06's gaps of such cells lay from about 1.5 eV under measured ones (SiO₂ and AlN) to about 1 over (Nb₂O₅), so whether a level near an edge is in a real film's gap isn't settled.", "check_against_measurements": "In HSE06, eleven vertical levels in amorphous oxides were 0.9 eV from measured absorption, photoemission and detrapping energies (root mean square), which misses our bar of 0.6, though an absorption also has the attraction that these leave out. The error in a change was 1.2 eV, against 2.1 for predicting none. HSE06's thermodynamic levels in two silicate glasses failed against redox potentials in melts: under 80% of pairs were in order, and changes were worse than predicting none. A melt compensates each charge and these cells don't, and the errors follow the defect's charge, by about 1 eV for each unit.", "definitions": "A level is the Fermi level at which two relaxed charges are equal in energy, whatever barrier lies between them. A vertical level keeps the atoms of its first charge, and has no attraction between electron and hole. Each method's edges are its own highest filled and lowest empty levels of the same cell with nothing added. They can be tail states, and they and the film's own traps can lie on the miscoordinated atoms that a fast quench leaves. U is the level at which a charge gains an electron less that at which it loses one. It is given only at sites where every carrier is on or beside the defect, and the spin on the Re changes in both steps with no bond between anions made or broken, so its mean needn't be the difference of the mean levels. A carrier counts as spread if under about half of it lies in a sphere of 15 atoms' volume. So small a cell can't hold a shallow, hydrogen-like state. A state with no unpaired electron is spin-restricted. Each method has its own state of each charge, which is the lowest that it found, except that one with a spread carrier has to be 0.7 eV lower to count, and one with a carrier trapped elsewhere 0.5 eV. Charges that weren't tried can be lower, as the film itself can trap further carriers. A bond is any contact within 0.45 Å of the covalent radii's sum that no third atom bridges at over 80°. Formation energies have the Fermi level at the method's own valence edge, and exchange atoms with hcp Re and bcc Ta. They leave out what the glass itself gained, where undoing the defect shows a gain. If the Re held all the change, its formal valence would be the charge plus 5. An atom's spin or share is that in its Voronoi cell.", "charges_tried": ["+2", "+1", "0", "−1", "−2"], "site": "6 of 6", "place_angstrom": [3.27, 2.45, 6.86], "bonds_of_the_Ta_that_was_there_in_r2scan": "O at 1.85, O at 1.87, O at 1.92, O at 2.10, O at 2.14, O at 2.22 Å", "the_host_cells_atoms_by_number_of_bonds_in_r2scan": {"O": {"2": 54, "3": 21}, "Ta": {"4": 1, "5": 9, "6": 18, "7": 2}}, "structure_before_relaxing_made_from_the_r2scan_host": {"lattice_angstrom": [[11.771, -0.259, -0.158], [-0.258, 11.714, 0.072], [-0.147, 0.063, 10.835]], "positions_angstrom": {"O1": [6.88, 5.65, 2.78], "O2": [3.8, 0.93, 8.19], "O3": [10.75, 1.14, 3.87], "O4": [6.19, 8.53, 7.12], "O5": [8.62, 11.17, 3.33], "O6": [0.07, 5.25, 7.31], "O7": [11.25, 5.93, 4.68], "O8": [5.7, 2.17, 9.89], "O9": [7.59, 6.25, 7.73], "O10": [4.79, 5.9, 7.98], "O11": [0.36, 3.97, 9.86], "O12": [8.88, 4.71, 0.42], "O13": [8.34, 9.63, 6.53], "O14": [4.68, 4.22, 3.54], "O15": [10.03, 8.7, 3.91], "O16": [6.92, 3.32, 1.42], "O17": [3.72, 3.0, 0.75], "O18": [0.02, 7.33, 10.18], "O19": [7.99, 8.76, 2.0], "O20": [2.47, 4.02, 6.28], "O21": [2.38, 10.32, 9.46], "O22": [5.54, 10.63, 3.24], "O23": [1.29, 1.76, 7.26], "O24": [2.24, 11.01, 6.67], "O25": [1.93, 5.25, 3.95], "O26": [4.18, 1.75, 5.39], "O27": [5.2, 10.63, 8.81], "O28": [0.22, 9.36, 5.98], "O29": [8.71, 3.28, 3.51], "O30": [5.91, 9.42, 0.52], "O31": [2.63, 3.12, 8.89], "O32": [11.24, 0.87, 9.79], "O33": [4.19, 6.58, 5.5], "O34": [7.0, 7.18, 4.82], "O35": [10.67, 11.43, 1.7], "O36": [6.95, 1.12, 4.34], "O37": [3.32, 9.97, 1.47], "O38": [2.08, 2.46, 3.25], "O39": [4.24, 0.28, 0.14], "O40": [1.94, 1.11, 10.06], "O41": [7.75, 3.27, 7.35], "O42": [1.88, 0.48, 1.67], "O43": [-0.07, 3.37, 5.35], "O44": [5.27, 11.01, 6.23], "O45": [9.28, 1.61, 5.73], "O46": [8.77, 1.92, 9.84], "O47": [9.37, 9.86, 0.3], "O48": [9.12, 7.62, 10.1], "O49": [10.74, 8.2, 1.55], "O50": [4.25, 6.86, 3.08], "O51": [7.81, 0.35, 7.66], "O52": [9.7, 5.87, 2.59], "O53": [6.9, 6.97, 10.6], "O54": [10.74, 9.3, 8.57], "O55": [1.86, 6.74, 6.01], "O56": [1.03, 7.52, 3.08], "O57": [8.87, 1.57, 1.63], "O58": [0.51, 10.06, 0.28], "O59": [6.21, 4.84, 5.71], "O60": [0.43, 10.75, 3.52], "O61": [9.99, 5.4, 8.98], "O62": [2.64, 8.86, 4.65], "O63": [4.86, 3.24, 7.58], "O64": [4.79, 1.31, 2.74], "O65": [1.16, 0.84, 4.98], "O66": [9.68, 7.58, 6.49], "O67": [11.65, 2.16, 1.5], "O68": [6.76, 0.35, 0.83], "O69": [10.55, 11.29, 6.5], "O70": [6.91, 4.48, 9.39], "O71": [3.49, 8.67, 7.61], "O72": [2.02, 6.32, 8.67], "O73": [3.15, 11.3, 4.21], "O74": [10.78, 2.15, 7.67], "O75": [7.52, 9.66, 9.23], "Ta76": [7.51, 8.73, 10.9], "Ta77": [8.28, 4.61, 2.24], "Ta78": [7.33, 2.0, 0.21], "Ta79": [5.55, 5.86, 4.2], "Ta80": [9.51, 9.79, 2.37], "Ta81": [8.82, 1.89, 7.7], "Ta82": [6.67, 10.31, 7.66], "Ta83": [0.74, 2.27, 9.05], "Ta84": [7.74, 7.66, 6.42], "Ta85": [3.79, 2.84, 2.63], "Ta86": [1.61, 10.39, 4.97], "Ta87": [8.26, 5.8, 9.72], "Ta88": [5.14, 0.19, 4.53], "Ta89": [2.67, 7.04, 4.08], "Ta90": [10.46, 1.18, 0.57], "Ta91": [0.7, 1.01, 3.05], "Ta92": [11.39, 1.3, 5.82], "Ta93": [0.82, 4.99, 5.5], "Ta94": [3.26, 6.86, 7.36], "Ta95": [0.15, 5.69, 9.08], "Ta96": [8.71, 1.35, 3.82], "Ta97": [3.45, 10.6, 8.03], "Ta98": [10.39, 9.36, 6.75], "Ta99": [3.81, 2.0, 9.96], "Ta100": [5.1, 10.8, 1.44], "Ta101": [10.8, 8.6, 10.43], "Ta102": [10.94, 7.14, 3.25], "Ta103": [6.14, 4.61, 7.6], "Ta104": [2.13, 10.98, 0.42], "Re105": [3.27, 2.45, 6.86]}}, "gap_in_hse06_ev": 4.88, "gap_in_r2scan_ev": 3.79, "levels": [{"charges": "+2/+1", "above_valence_edge_in_hse06_ev": 2.44, "below_conduction_edge_in_hse06_ev": 2.44, "above_valence_edge_in_r2scan_ev": 1.84}, {"charges": "+1/0", "above_valence_edge_in_hse06_ev": 3.08, "below_conduction_edge_in_hse06_ev": 1.8, "above_valence_edge_in_r2scan_ev": 2.41}, {"charges": "0/−1", "above_valence_edge_in_hse06_ev": 3.27, "below_conduction_edge_in_hse06_ev": 1.61, "above_valence_edge_in_r2scan_ev": 2.76}, {"charges": "−1/−2", "above_valence_edge_in_hse06_ev": 4.08, "below_conduction_edge_in_hse06_ev": 0.8, "above_valence_edge_in_r2scan_ev": 3.27}], "vertical_levels": [{"from_charge": "+2", "to_charge": "+1", "above_valence_edge_in_hse06_ev": 3.54, "below_conduction_edge_in_hse06_ev": 1.34}, {"from_charge": "+1", "to_charge": "+2", "above_valence_edge_in_hse06_ev": 1.29, "below_conduction_edge_in_hse06_ev": 3.59}, {"from_charge": "+1", "to_charge": "0", "above_valence_edge_in_hse06_ev": 4.12, "below_conduction_edge_in_hse06_ev": 0.76}, {"from_charge": "0", "to_charge": "+1", "above_valence_edge_in_hse06_ev": 1.92, "below_conduction_edge_in_hse06_ev": 2.96}, {"from_charge": "0", "to_charge": "−1", "above_valence_edge_in_hse06_ev": 4.68, "below_conduction_edge_in_hse06_ev": 0.2}, {"from_charge": "−1", "to_charge": "0", "above_valence_edge_in_hse06_ev": 2.26, "below_conduction_edge_in_hse06_ev": 2.62}, {"from_charge": "−2", "to_charge": "−1", "above_valence_edge_in_hse06_ev": 2.71, "below_conduction_edge_in_hse06_ev": 2.17}], "u_by_charge_in_hse06_ev": {"+1": 0.64, "0": 0.2, "−1": 0.81}, "states_in_hse06": [{"charge": "+2", "unpaired_electrons": 0, "lowest_of_the_charges_tried_at_fermi_levels": "below 2.44 eV", "formation_energy_in_r2scan_ev": 1.54, "correction_included_in_hse06_ev": 0.2, "bonds_of_the_added_Re": "O at 1.72, O at 1.77, O at 1.78, O at 1.80, O at 2.05, O at 2.22 Å", "unpaired_electrons_tried_in_either_method": [0], "starts": {"HSE06": 1, "r²SCAN": 9}, "largest_force_ev_per_angstrom": 0.026, "relaxed_positions_of_atoms_that_moved_over_0.15_angstrom": {"O1": [7.06, 5.7, 3.06], "O2": [3.79, 1.06, 8.01], "O4": [6.24, 8.45, 7.37], "O6": [0.01, 5.38, 7.28], "O7": [11.29, 5.7, 4.5], "O8": [5.33, 2.66, 10.07], "O9": [7.64, 6.24, 8.16], "O12": [8.78, 4.2, 0.46], "O14": [4.81, 4.5, 4.02], "O15": [10.19, 8.42, 3.87], "O16": [6.73, 3.43, 1.59], "O17": [3.48, 3.55, 1.2], "O19": [8.31, 8.65, 2.2], "O20": [2.45, 3.98, 6.54], "O21": [2.53, 10.72, 9.31], "O22": [5.37, 11.04, 2.93], "O24": [2.08, 10.88, 6.6], "O25": [2.24, 5.01, 4.08], "O26": [3.67, 1.81, 5.58], "O29": [8.65, 3.25, 3.65], "O30": [6.25, 9.5, 0.62], "O31": [2.78, 3.2, 8.96], "O33": [4.25, 6.77, 5.58], "O34": [6.88, 7.71, 4.75], "O35": [10.58, 11.61, 1.59], "O37": [3.56, 10.03, 1.02], "O38": [1.81, 2.55, 3.27], "O39": [4.15, 0.66, 0.41], "O40": [1.9, 1.32, 10.2], "O42": [1.76, 0.31, 1.74], "O43": [0.04, 3.31, 5.47], "O44": [4.78, 11.22, 6.13], "O47": [9.56, 9.74, 0.44], "O48": [9.24, 7.51, 10.23], "O49": [11.06, 8.14, 1.51], "O50": [4.3, 7.0, 3.11], "O52": [9.75, 5.74, 2.32], "O53": [7.18, 6.74, 11.1], "O56": [1.14, 7.14, 3.01], "O57": [8.72, 1.65, 1.63], "O58": [0.65, 10.06, 0.09], "O59": [6.68, 5.62, 6.02], "O60": [-0.05, 10.69, 3.51], "O61": [10.08, 5.29, 9.21], "O62": [2.43, 8.89, 4.49], "O63": [4.94, 3.36, 7.3], "O64": [4.47, 1.95, 3.27], "O65": [1.04, 0.72, 4.89], "O66": [9.53, 7.48, 6.45], "O67": [11.55, 2.29, 1.45], "O68": [6.7, 0.7, 0.41], "O70": [6.99, 4.32, 9.51], "O73": [2.96, 11.3, 4.09], "O75": [7.72, 9.55, 9.46], "Ta76": [7.74, 8.57, 11.24], "Ta77": [8.25, 4.49, 2.35], "Ta78": [7.24, 2.52, 0.07], "Ta79": [5.64, 6.22, 4.24], "Ta80": [9.87, 9.84, 2.48], "Ta82": [6.9, 10.16, 8.0], "Ta84": [7.62, 7.53, 6.44], "Ta85": [3.44, 3.46, 3.12], "Ta86": [1.37, 10.41, 4.92], "Ta87": [8.41, 5.72, 9.94], "Ta88": [4.87, 0.32, 4.36], "Ta90": [10.29, 1.37, 0.53], "Ta91": [0.57, 1.09, 2.93], "Ta97": [3.55, 10.69, 7.76], "Ta99": [3.57, 2.46, 10.55], "Ta100": [5.27, 11.0, 1.11], "Ta102": [10.99, 6.95, 3.05], "Ta103": [6.33, 4.77, 7.72], "Ta104": [2.21, 11.07, 0.29], "Re105": [3.37, 2.56, 7.1]}}, {"charge": "+1", "unpaired_electrons": 1, "carriers": "on or beside the defect", "lowest_of_the_charges_tried_at_fermi_levels": "above 2.44 eV and below 3.08 eV", "formation_energy_in_r2scan_ev": 3.38, "correction_included_in_hse06_ev": 0.05, "bonds_of_the_added_Re": "O at 1.78, O at 1.80, O at 1.83, O at 1.85, O at 2.06, O at 2.24 Å", "atoms_with_most_spin": [{"atom": "Re105", "spin": 0.66}, {"atom": "O26", "spin": 0.15, "from_the_added_atom_angstrom": 1.8, "bonds": "Re at 1.83, Ta at 2.02 Å"}], "unpaired_electrons_tried_in_either_method": [1], "starts": {"HSE06": 1, "r²SCAN": 9}, "largest_force_ev_per_angstrom": 0.03, "relaxed_positions_of_atoms_that_moved_over_0.15_angstrom": {"O1": [7.08, 5.69, 3.05], "O2": [3.8, 1.02, 7.94], "O4": [6.24, 8.46, 7.36], "O5": [8.77, 11.1, 3.34], "O7": [11.31, 5.71, 4.5], "O8": [5.33, 2.67, 10.09], "O9": [7.66, 6.25, 8.15], "O11": [0.47, 3.96, 9.76], "O12": [8.77, 4.21, 0.45], "O14": [4.83, 4.47, 4.0], "O15": [10.21, 8.42, 3.86], "O16": [6.74, 3.43, 1.6], "O17": [3.46, 3.57, 1.19], "O19": [8.34, 8.65, 2.19], "O20": [2.46, 3.95, 6.51], "O21": [2.54, 10.7, 9.32], "O22": [5.38, 11.1, 2.95], "O24": [2.1, 10.83, 6.6], "O25": [2.23, 5.02, 4.09], "O26": [3.93, 1.84, 5.5], "O29": [8.67, 3.26, 3.66], "O30": [6.28, 9.53, 0.65], "O31": [2.79, 3.18, 8.96], "O33": [4.25, 6.75, 5.57], "O34": [6.89, 7.69, 4.75], "O35": [10.6, 11.61, 1.59], "O37": [3.58, 10.03, 1.05], "O38": [1.83, 2.53, 3.29], "O39": [4.16, 0.66, 0.39], "O40": [1.92, 1.3, 10.21], "O42": [1.79, 0.3, 1.75], "O43": [0.03, 3.31, 5.47], "O44": [4.84, 11.15, 6.16], "O47": [9.58, 9.75, 0.43], "O48": [9.25, 7.51, 10.23], "O49": [11.07, 8.14, 1.5], "O52": [9.77, 5.73, 2.31], "O53": [7.17, 6.77, 11.07], "O56": [1.16, 7.13, 2.98], "O58": [0.66, 10.05, 0.1], "O59": [6.67, 5.61, 6.01], "O60": [-0.03, 10.69, 3.5], "O61": [10.09, 5.29, 9.21], "O62": [2.43, 8.86, 4.48], "O63": [5.03, 3.38, 7.27], "O64": [4.51, 1.89, 3.1], "O65": [1.06, 0.71, 4.89], "O66": [9.53, 7.48, 6.44], "O67": [11.57, 2.29, 1.45], "O68": [6.72, 0.72, 0.43], "O70": [6.99, 4.31, 9.5], "O73": [3.0, 11.29, 4.12], "O75": [7.73, 9.56, 9.44], "Ta76": [7.74, 8.59, 11.23], "Ta77": [8.27, 4.49, 2.35], "Ta78": [7.25, 2.54, 0.07], "Ta79": [5.66, 6.19, 4.25], "Ta80": [9.89, 9.84, 2.47], "Ta82": [6.89, 10.17, 7.99], "Ta84": [7.62, 7.52, 6.45], "Ta85": [3.5, 3.39, 3.11], "Ta86": [1.41, 10.4, 4.91], "Ta87": [8.39, 5.74, 9.9], "Ta88": [4.88, 0.39, 4.45], "Ta90": [10.31, 1.37, 0.53], "Ta91": [0.59, 1.09, 2.94], "Ta97": [3.57, 10.68, 7.77], "Ta99": [3.57, 2.47, 10.55], "Ta100": [5.29, 11.03, 1.15], "Ta102": [11.01, 6.95, 3.04], "Ta103": [6.29, 4.72, 7.7], "Ta104": [2.23, 11.06, 0.3], "Re105": [3.38, 2.55, 7.09]}}, {"charge": "0", "unpaired_electrons": 2, "carriers": "on or beside the defect", "lowest_of_the_charges_tried_at_fermi_levels": "above 3.08 eV and below 3.27 eV", "formation_energy_in_r2scan_ev": 5.79, "bonds_of_the_added_Re": "O at 1.82, O at 1.83, O at 1.94, O at 2.01, O at 2.05, O at 2.15 Å", "atoms_with_most_spin": [{"atom": "Re105", "spin": 1.38}, {"atom": "O26", "spin": 0.13, "from_the_added_atom_angstrom": 1.8, "bonds": "Re at 1.83, Ta at 1.99 Å"}, {"atom": "O20", "spin": 0.11, "from_the_added_atom_angstrom": 1.8, "bonds": "Re at 1.82, Ta at 2.07 Å"}], "unpaired_electrons_tried_in_either_method": [0, 2], "starts": {"HSE06": 1, "r²SCAN": 12}, "largest_force_ev_per_angstrom": 0.023, "relaxed_positions_of_atoms_that_moved_over_0.15_angstrom": {"O1": [7.0, 5.66, 3.01], "O4": [6.22, 8.44, 7.31], "O5": [8.79, 11.14, 3.3], "O6": [-0.02, 5.39, 7.31], "O7": [11.26, 5.8, 4.55], "O8": [5.58, 2.36, 9.87], "O9": [7.67, 6.26, 8.09], "O12": [8.76, 4.22, 0.44], "O14": [4.72, 4.42, 3.75], "O15": [10.17, 8.51, 3.86], "O16": [6.7, 3.4, 1.55], "O17": [3.7, 3.17, 0.84], "O19": [8.3, 8.73, 2.13], "O21": [2.51, 10.5, 9.38], "O22": [5.45, 10.87, 3.08], "O25": [2.03, 5.2, 4.07], "O26": [4.08, 1.7, 5.54], "O30": [6.19, 9.47, 0.6], "O34": [6.82, 7.64, 4.71], "O35": [10.66, 11.62, 1.58], "O37": [3.51, 9.97, 1.23], "O39": [4.22, 0.43, 0.23], "O42": [1.84, 0.33, 1.73], "O44": [5.0, 11.01, 6.25], "O47": [9.54, 9.8, 0.37], "O49": [10.96, 8.16, 1.48], "O50": [4.27, 7.02, 3.15], "O52": [9.73, 5.74, 2.35], "O53": [7.17, 6.79, 11.05], "O56": [1.09, 7.29, 2.99], "O58": [0.61, 10.05, 0.14], "O59": [6.62, 5.56, 5.97], "O60": [0.03, 10.73, 3.5], "O61": [10.07, 5.28, 9.25], "O62": [2.41, 8.89, 4.54], "O63": [4.99, 3.4, 7.24], "O64": [4.69, 1.63, 3.01], "O66": [9.51, 7.5, 6.39], "O68": [6.74, 0.63, 0.66], "O70": [6.94, 4.36, 9.5], "O75": [7.66, 9.58, 9.37], "Ta76": [7.72, 8.62, 11.15], "Ta78": [7.3, 2.41, 0.12], "Ta79": [5.59, 6.15, 4.24], "Ta80": [9.88, 9.86, 2.42], "Ta82": [6.8, 10.18, 7.9], "Ta84": [7.59, 7.5, 6.41], "Ta85": [3.75, 3.12, 2.76], "Ta86": [1.42, 10.43, 4.94], "Ta87": [8.34, 5.74, 9.86], "Ta88": [4.98, 0.23, 4.55], "Ta90": [10.38, 1.38, 0.52], "Ta91": [0.66, 1.12, 2.93], "Ta97": [3.54, 10.73, 7.87], "Ta98": [10.29, 9.28, 6.68], "Ta99": [3.76, 2.14, 10.11], "Ta100": [5.27, 10.92, 1.27], "Ta102": [10.97, 6.98, 3.09]}}, {"charge": "−1", "unpaired_electrons": 3, "carriers": "on or beside the defect", "lowest_of_the_charges_tried_at_fermi_levels": "above 3.27 eV and below 4.08 eV", "formation_energy_in_r2scan_ev": 8.56, "correction_included_in_hse06_ev": 0.04, "bonds_of_the_added_Re": "O at 1.92, O at 1.94, O at 1.96, O at 2.05, O at 2.05, O at 2.12 Å", "atoms_with_most_spin": [{"atom": "Re105", "spin": 2.12}, {"atom": "O20", "spin": 0.15, "from_the_added_atom_angstrom": 1.9, "bonds": "Ta at 1.91, Re at 1.94 Å"}, {"atom": "O26", "spin": 0.13, "from_the_added_atom_angstrom": 2.0, "bonds": "Ta at 1.87, Re at 1.96 Å"}, {"atom": "O63", "spin": 0.11, "from_the_added_atom_angstrom": 1.9, "bonds": "Ta at 1.82, Re at 1.92 Å"}], "other_minima": [{"uncorrected_energy_over_this_in_hse06_ev": 0.53, "unpaired_electrons": 1}], "unpaired_electrons_tried_in_either_method": [1, 3], "starts": {"HSE06": 2, "r²SCAN": 14}, "largest_force_ev_per_angstrom": 0.041, "relaxed_positions_of_atoms_that_moved_over_0.15_angstrom": {"O64": [4.76, 1.45, 2.85], "Ta88": [5.07, 0.33, 4.61], "Re105": [3.25, 2.46, 7.07]}}, {"charge": "−2", "unpaired_electrons": 2, "carriers": "on or beside the defect", "lowest_of_the_charges_tried_at_fermi_levels": "above 4.08 eV", "formation_energy_in_r2scan_ev": 11.83, "correction_included_in_hse06_ev": 0.2, "bonds_of_the_added_Re": "O at 1.93, O at 2.02, O at 2.02, O at 2.04, O at 2.06, O at 2.14 Å", "atoms_with_most_spin": [{"atom": "Re105", "spin": 1.53}], "other_minima": [{"uncorrected_energy_over_this_in_hse06_ev": 0.56, "unpaired_electrons": 0}, {"uncorrected_energy_over_this_in_hse06_ev": 0.67, "unpaired_electrons": 4, "carriers": "some trapped elsewhere in the film"}], "unpaired_electrons_tried_in_either_method": [0, 2, 4], "starts": {"HSE06": 3, "r²SCAN": 13}, "largest_force_ev_per_angstrom": 0.028, "relaxed_positions_of_atoms_that_moved_over_0.15_angstrom": {"O2": [3.84, 0.75, 8.26], "O20": [2.5, 4.12, 6.44], "O22": [5.45, 10.76, 3.19], "O26": [4.21, 1.67, 5.65], "O31": [2.48, 3.24, 8.99], "O53": [6.87, 7.06, 10.46], "O63": [5.01, 3.25, 7.51], "O64": [4.73, 1.51, 2.89], "Ta85": [3.68, 2.95, 2.6], "Ta88": [5.06, 0.41, 4.62], "Ta93": [1.0, 4.9, 5.6], "Re105": [3.28, 2.44, 7.27]}}]}